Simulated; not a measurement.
{"formula": "Li2BaBr4", "space_group": "I-42d", "property": "relaxed structure and formation energy", "method": {"name": "r²SCAN+rVV10", "program": "dft"}, "notes": ["The hull is built from a list of measured and predicted phases of these elements, in the same method. Most of those were relaxed by a learned potential and then loosely by DFT, which in a few left the potential's cell as it was.", "The formation energy is relative to bcc Li, bcc Ba and solid Br₂.", "Our list of phases has no other structure of this formula, so none was compared.", "The gap of a halide in r²SCAN+rVV10 is typically 25 to 35% too narrow, by our tests."], "values": {"formation_energy_eV_per_atom": -2.033, "energy_above_hull_meV_per_atom": 54, "cohesive_energy_eV_per_atom": 3.66, "band_gap_eV": 5.18, "gap_is_direct": true, "least_direct_gap_eV": 5.18, "density_g_per_cm3": 3.78, "volume_Å3_per_atom": 29.57, "magnetic_order": "none", "dimensions_of_bonding": 3, "is_polar": false, "nearest_neighbours_Å": {"Li–Br": 2.52, "Ba–Br": 3.2}, "neighbours": {"Li": "4 Br (2 at 2.52 and 2 at 2.58 Å) [LiBr₄, with angles of 96, 107, 117 and 135°]", "Ba": "8 Br (4 at 3.20 and 4 at 3.44 Å) [BaBr₈ triangular dodecahedron]", "Br": "2 Li at 2.52 and 2.58 Å (110° apart) and 2 Ba at 3.20 and 3.44 Å"}, "lowest_mixture_of_other_formulas": [{"formula": "LiBr", "space_group": "Fm-3m", "share_of_atoms": 0.571, "formation_energy_eV_per_atom": -1.736, "structure_is_from": "the Materials Project"}, {"formula": "BaBr2", "space_group": "Pnma", "share_of_atoms": 0.429, "formation_energy_eV_per_atom": -2.556, "structure_is_from": "the Materials Project"}], "energy_above_that_mixture_meV_per_atom": 54}, "structure": {"cell": {"a": 10.044, "c": 8.207}, "sites": [["Li", "8d", 0.4385, 0.25, 0.125], ["Ba", "4a", 0, 0, 0], ["Br", "16e", 0.0375, 0.6926, 0.9069]], "relaxed_in": "r²SCAN+rVV10", "before_relaxation": {"source": "a calculated one from the Alexandria database", "space_group": "I-42d", "cell": {"a": 10.365, "c": 8.185}, "sites": [["Li", "8d", 0.4238, 0.25, 0.125], ["Ba", "4a", 0, 0, 0], ["Br", "16e", 0.038, 0.6981, 0.9023]]}}, "notes_on_the_results": {"notes": ["DFT reaches this structure both by itself and after a learned potential has taken the relaxation's first steps. No distortion of lower symmetry was looked for, except any that an order of spins or orbitals brings, so the crystal may be unstable against one.", "Through its 4 Br, Li shares edges with 2 Ba, and corners with 4 Li (Li–Br–Li 110°) and 4 Ba. Through its 8 Br, Ba shares edges with 4 Li and 4 Ba, and corners with 8 Li.", "No moments survive from a start with parallel spins.", "The band gap is direct, at Γ."], "on_the_method": {"known_error": "On compounds with a large volume per atom in our tests, it missed measured formation enthalpies by 0.06 eV per atom and volumes by 1.7% on average. Its competing phases and elements may have used any of our builds. Put on one zero, their energies agreed within 0.13 meV per atom in nine of ten, but about one magnetic run in fifty ended in another state."}}, "run_times": {"relaxation_and_ground_state": ["The learned potential PET-MAD, first guess at the structure, which DFT may not use (14 atoms): 14 s on 4 vCPUs (AMD EPYC).", "r²SCAN+rVV10 single point, 3 runs (14 atoms): from 29 s to 31 s (both of those: 3×3×3 k-mesh, spin-polarised) on 4 vCPUs (Intel Xeon), summing to 89 s.", "r²SCAN+rVV10 relaxation, 2 runs (14 atoms, 3×3×3 k-mesh, 5 steps): 19 to 21 s each on 4 vCPUs (Intel Xeon).", "r²SCAN+rVV10 single point with band energies (14 atoms, 3×3×3 k-mesh, bands at 38 k-points): 11 s on 16 vCPUs (Intel Xeon).", "r²SCAN+rVV10 single point with band energies (14 atoms, 3×3×3 k-mesh, bands at 3 k-points): 12 s on 4 vCPUs (Intel Xeon).", "Together these used 13 vCPU-minutes."]}}